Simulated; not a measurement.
{"material": "amorphous SiO₂/largely crystalline HfO₂ with an oxide layer of 75% Pa and 25% B", "family": "dipole layers between amorphous silica and largely crystalline hafnia", "design": {"dopant": "B", "codopant": "Pa", "share": 75}, "added_cations_1e14_per_cm2": {"B": 1.81, "Pa": 5.44}, "method": "Learned potentials made this structure. NEP89 quenched the two films, and PET-MAD relaxed them, and then, with every mass set to 25 u, melted the middle of the stack at 5000 K, held it at 3200 K for 4.5 ps, cooled it to 1400 K in 9 ps and then to 100 K, and relaxed it. r²SCAN at 500 eV (PAW, Γ point, dipole correction) then relaxed it for up to 12 steps, towards 0.12 eV/Å. Atoms tagged 0 stayed where the potentials put them, and those tagged 2 moved as one body. The undoped stacks' and crystalline oxides' values were calculated beforehand in the DFT code, with the same PAW files. A threshold shift is the vacuum step of a blank, which is the same stack with a layer of HfO₂, less this stack's.", "check_against_measurements": "This method missed its check: for six elements, differences between mean shifts were 0.32 V off, where 0.25 was allowed and predicting no change gives 0.44. That supports a large change's direction, and not its size. The other quantities are unchecked. No measured shift was compared for B. No measured shift was compared for Pa.", "limits": "There is no silicon channel, gate metal or fixed charge, and the layer was put at the interface by hand. The potentials have no explicit long-range electrostatics. PET-MAD's energies favour large dipoles more than r²SCAN's do, so it probably exaggerates differences between layers. The slab's free faces can set its gap. The melt's height is fixed by an assumed volume for each oxide, which the added thickness mostly repeats.", "note": "This is one small glass. Its step scatters from glass to glass by 0.6 to 1.2 V, depending on the layer, so only the mean of many is a prediction. A state's shares are as the DFT code divides it among the atoms, and another division would give other shares.", "zero_of_the_shifts": "The blank only adds HfO₂ to HfO₂, which should shift nothing, yet its vacuum step lies 0.26 ± 0.05 V from that of the stack with no layer, for an unknown cause. So the zero of these shifts is unsure by about that much, and those from the blank were mostly more negative than the measured ones. This layer's mean shift is negative from the blank and positive from the stack with no layer, so the calculation doesn't show which way it moves a threshold.", "threshold_shift_of_all_cells_V": {"mean": -0.244, "standard_error": 0.064, "cells": 126, "mean_from_the_stack_with_no_layer": 0.022}, "r2SCAN": {"vacuum_step_hafnia_less_silica_eV": -1.599, "slab_gap_eV": 2.334, "highest_filled_state_shares": {"Si": 0.0, "O": 0.94, "Hf": 0.05, "Pa": 0.01, "B": 0.0}, "lowest_empty_state_shares": {"Si": 0.0, "O": 0.08, "Hf": 0.0, "Pa": 0.92, "B": 0.0}, "threshold_shift_V": 0.195, "largest_force_left_eV_per_angstrom": 0.669, "dopants": {"B": {"effective_coordination_number": 2.98, "oxygen_bond_angstrom": 1.368, "share_of_its_oxygens_on_Si": 0.0, "share_of_its_oxygens_on_Hf": 0.6}, "Pa": {"effective_coordination_number": 5.22, "oxygen_bond_angstrom": 2.178, "share_of_its_oxygens_on_Si": 0.48, "share_of_its_oxygens_on_Hf": 0.48}}, "Si_O_Si_bridges": 40, "oxygens_on_one_Si": 16, "O_O_bonds": 0}, "structure_from_the_learned_potentials": {"cell_angstrom": [10.5, 10.5, 29.0], "elements": "Si O Si O O Si Si O Si O O O O Si O Si O O O O Si O Si O O Si Si Si O O O O Si O O Si O O O Si O O O Si O Si O O O O O O O Si Si O O O O O O O Si Si Si O Si O O Si O O O Hf O O O Hf Hf O Hf O O O O O O O O O O Hf O O O Hf O O O Hf O O O O O Hf O O O Hf O Hf O Hf Hf O Hf O O O O O Hf Hf O Hf Hf O O O Hf O Hf Hf O O Hf O O O Hf O Hf Hf Pa B Pa O O O O Pa O O O O O O O O Pa O Pa O B Pa O O O O", "tags": "00001100011011111111101000011110101011010100110101001100111000000000110012211121221212212221111111212211222122122122121112221111221221122122211111111111111111111111111111", "positions_angstrom": [[4.75, 7.036, 8.501], [2.42, 5.132, 5.755], [0.911, 1.338, 6.02], [9.968, 1.146, 5.251], [8.4, 2.194, 11.751], [7.153, 5.5, 9.154], [4.015, 5.354, 6.133], [6.361, 6.863, 8.711], [9.177, 10.267, 5.684], [10.055, 7.311, 9.344], [4.711, 0.073, 11.759], [8.077, 5.046, 7.854], [3.498, 4.211, 16.504], [4.031, 1.028, 10.678], [5.963, 4.495, 9.736], [9.831, 6.13, 10.447], [3.111, 4.566, 10.116], [10.104, 6.842, 11.873], [4.486, 0.75, 9.144], [1.458, 9.146, 9.412], [1.815, 4.899, 9.169], [4.184, 5.686, 7.742], [1.67, 9.796, 10.881], [8.884, 2.545, 7.966], [4.571, 6.675, 5.345], [6.017, 2.934, 6.108], [1.333, 4.062, 6.349], [8.241, 0.944, 10.721], [9.28, 6.124, 17.367], [1.815, 5.188, 13.039], [2.629, 8.719, 11.651], [9.097, 10.41, 7.324], [0.937, 4.208, 14.012], [2.568, 8.235, 5.364], [0.372, 9.838, 11.835], [8.727, 3.839, 6.993], [8.145, 10.084, 11.577], [7.01, 1.18, 9.662], [7.56, 3.459, 5.903], [9.307, 5.476, 15.833], [10.188, 4.301, 6.356], [7.318, 3.837, 13.538], [1.618, 2.688, 5.514], [0.97, 7.788, 8.717], [1.925, 6.481, 8.76], [8.647, 2.896, 13.193], [4.386, 8.223, 7.441], [10.102, 3.605, 13.244], [6.209, 0.022, 7.36], [9.59, 0.843, 9.775], [0.701, 8.116, 7.182], [10.209, 9.089, 5.164], [1.882, 2.994, 14.57], [3.036, 1.856, 14.823], [6.171, 10.5, 5.73], [0.667, 1.459, 7.62], [8.267, 5.665, 10.342], [4.761, 4.998, 12.04], [4.152, 7.108, 10.022], [5.818, 1.536, 5.269], [7.659, 10.104, 5.154], [1.819, 3.884, 7.87], [4.148, 8.184, 5.818], [5.887, 1.155, 8.47], [1.2, 8.951, 5.878], [4.926, 4.071, 5.716], [9.696, 1.158, 8.21], [5.078, 9.391, 5.229], [0.278, 5.012, 15.312], [4.655, 4.136, 10.657], [1.77, 10.483, 5.89], [5.759, 2.565, 7.679], [9.311, 9.291, 17.854], [4.366, 2.462, 23.422], [0.365, 9.466, 21.833], [6.62, 0.727, 20.218], [1.553, 7.659, 20.192], [5.425, 9.575, 19.666], [7.031, 7.712, 22.319], [6.236, 7.726, 15.732], [4.368, 5.961, 23.42], [3.222, 0.713, 23.843], [6.817, 7.719, 20.176], [5.664, 7.711, 23.791], [9.502, 7.613, 19.809], [0.367, 5.964, 21.833], [5.616, 9.465, 21.835], [6.858, 5.978, 18.298], [0.412, 4.212, 23.788], [8.141, 2.462, 22.03], [8.144, 5.963, 22.028], [2.775, 4.382, 18.396], [6.818, 4.121, 20.189], [2.413, 0.732, 10.717], [1.552, 0.701, 20.123], [5.617, 9.503, 16.378], [9.573, 0.665, 19.9], [1.559, 9.397, 18.304], [8.472, 4.213, 23.841], [0.304, 5.978, 19.762], [5.613, 2.464, 21.834], [3.224, 7.713, 23.842], [9.617, 4.277, 19.71], [3.322, 1.305, 16.333], [0.362, 2.461, 21.83], [9.617, 2.461, 23.418], [3.221, 4.213, 23.846], [6.951, 0.634, 16.269], [5.663, 4.211, 23.79], [9.62, 9.462, 23.421], [5.153, 9.978, 14.575], [9.616, 5.961, 23.418], [0.415, 0.714, 23.79], [5.498, 2.395, 19.722], [1.78, 4.213, 22.317], [2.894, 9.463, 22.031], [2.54, 0.658, 18.044], [5.616, 5.962, 21.834], [4.195, 0.923, 19.322], [2.763, 7.706, 16.381], [1.524, 5.994, 18.195], [8.474, 0.714, 23.845], [4.368, 9.463, 23.42], [7.03, 0.713, 22.32], [4.153, 9.454, 17.818], [0.087, 9.503, 19.696], [8.067, 7.703, 18.428], [8.46, 1.849, 14.465], [2.891, 2.463, 22.032], [2.894, 5.962, 22.031], [5.393, 6.05, 19.721], [5.664, 0.714, 23.792], [1.78, 0.712, 22.316], [2.82, 7.733, 18.399], [2.608, 7.893, 14.021], [8.142, 9.463, 22.037], [1.782, 7.712, 22.317], [0.418, 4.915, 10.054], [8.473, 7.71, 23.845], [0.414, 7.714, 23.789], [7.03, 4.212, 22.317], [1.587, 4.326, 20.217], [3.806, 9.615, 13.247], [0.172, 2.306, 19.69], [9.319, 8.726, 12.768], [2.977, 7.245, 15.165], [8.013, 4.056, 18.289], [6.691, 9.178, 18.142], [1.743, 2.561, 18.322], [0.646, 0.704, 16.657], [9.284, 9.588, 14.692], [6.444, 2.682, 15.292], [4.3, 4.061, 19.698], [3.785, 6.077, 14.948], [6.265, 2.84, 17.808], [4.858, 7.571, 12.895], [8.543, 6.403, 14.764], [8.306, 4.145, 16.075], [2.683, 0.613, 13.859], [5.604, 4.799, 15.52], [9.253, 0.463, 16.386], [4.285, 7.88, 19.913], [3.218, 6.563, 11.995], [4.59, 2.415, 14.451], [4.232, 5.022, 15.743], [6.453, 6.492, 14.036], [4.058, 6.079, 18.251], [9.246, 2.328, 17.98], [4.471, 2.574, 10.951], [7.446, 7.693, 12.738]]}, "structure_after_r2SCAN": {"cell_angstrom": [10.5, 10.5, 29.0], "elements": "Si O Si O O Si Si O Si O O O O Si O Si O O O O Si O Si O O Si Si Si O O O O Si O O Si O O O Si O O O Si O Si O O O O O O O Si Si O O O O O O O Si Si Si O Si O O Si O O O Hf O O O Hf Hf O Hf O O O O O O O O O O Hf O O O Hf O O O Hf O O O O O Hf O O O Hf O Hf O Hf Hf O Hf O O O O O Hf Hf O Hf Hf O O O Hf O Hf Hf O O Hf O O O Hf O Hf Hf Pa B Pa O O O O Pa O O O O O O O O Pa O Pa O B Pa O O O O", "tags": "00001100011011111111101000011110101011010100110101001100111000000000110012211121221212212221111111212211222122122122121112221111221221122122211111111111111111111111111111", "positions_angstrom": [[4.75, 7.036, 8.501], [2.42, 5.132, 5.755], [0.911, 1.338, 6.02], [9.968, 1.146, 5.251], [8.394, 2.264, 11.678], [7.164, 5.502, 9.135], [4.015, 5.354, 6.133], [6.361, 6.863, 8.711], [9.177, 10.267, 5.684], [10.033, 7.277, 9.264], [4.76, 0.14, 11.639], [8.077, 5.046, 7.854], [3.763, 4.15, 16.227], [3.998, 1.092, 10.6], [5.986, 4.485, 9.698], [9.847, 6.109, 10.379], [3.135, 4.616, 10.105], [10.204, 6.865, 11.768], [4.435, 0.805, 9.076], [1.44, 9.152, 9.409], [1.822, 4.897, 9.162], [4.184, 5.686, 7.742], [1.681, 9.826, 10.861], [8.884, 2.545, 7.966], [4.571, 6.675, 5.345], [6.017, 2.934, 6.108], [1.333, 4.062, 6.349], [8.233, 0.949, 10.72], [9.657, 6.426, 17.046], [1.896, 5.147, 12.714], [2.734, 8.799, 11.57], [9.097, 10.41, 7.324], [1.019, 4.274, 13.755], [2.568, 8.235, 5.364], [0.383, 9.782, 11.808], [8.727, 3.839, 6.993], [8.171, 10.136, 11.658], [6.977, 1.145, 9.685], [7.56, 3.459, 5.903], [9.621, 5.868, 15.465], [10.188, 4.301, 6.356], [7.417, 4.141, 13.257], [1.618, 2.688, 5.514], [0.97, 7.788, 8.717], [1.939, 6.497, 8.824], [8.631, 3.069, 13.062], [4.386, 8.223, 7.441], [10.137, 3.684, 13.1], [6.209, 0.022, 7.36], [9.573, 0.832, 9.773], [0.701, 8.116, 7.182], [10.209, 9.089, 5.164], [1.898, 3.028, 14.337], [3.059, 1.9, 14.494], [6.171, 10.5, 5.73], [0.667, 1.459, 7.62], [8.284, 5.639, 10.325], [4.841, 5.091, 11.966], [4.16, 7.137, 10.004], [5.818, 1.536, 5.269], [7.659, 10.104, 5.154], [1.819, 3.884, 7.87], [4.148, 8.184, 5.818], [5.887, 1.155, 8.47], [1.2, 8.951, 5.878], [4.926, 4.071, 5.716], [9.696, 1.158, 8.21], [5.078, 9.391, 5.229], [0.548, 5.247, 14.996], [4.676, 4.171, 10.616], [1.77, 10.483, 5.89], [5.759, 2.565, 7.679], [9.63, 9.437, 17.534], [4.693, 2.664, 23.001], [0.693, 9.667, 21.413], [6.953, 0.908, 19.763], [1.9, 7.853, 19.78], [5.809, 9.739, 19.27], [7.359, 7.914, 21.898], [6.435, 7.662, 15.224], [4.696, 6.162, 23.0], [3.55, 0.914, 23.423], [7.149, 7.955, 19.777], [5.992, 7.912, 23.371], [9.835, 7.807, 19.489], [0.695, 6.166, 21.412], [5.944, 9.666, 21.414], [7.168, 6.205, 17.882], [0.74, 4.414, 23.368], [8.469, 2.664, 21.609], [8.472, 6.164, 21.608], [3.08, 4.571, 18.077], [7.156, 4.334, 19.718], [2.388, 0.781, 10.689], [1.839, 0.879, 19.706], [5.708, 9.324, 16.008], [9.886, 0.888, 19.352], [1.892, 9.536, 17.88], [8.8, 4.414, 23.42], [0.612, 6.192, 19.328], [5.941, 2.665, 21.414], [3.552, 7.915, 23.422], [9.917, 4.498, 19.228], [3.586, 1.46, 15.986], [0.69, 2.663, 21.41], [9.945, 2.663, 22.997], [3.549, 4.414, 23.425], [6.971, 0.709, 16.07], [5.991, 4.413, 23.37], [9.948, 9.663, 23.001], [5.34, 10.334, 14.371], [9.944, 6.163, 22.998], [0.743, 0.915, 23.37], [5.83, 2.594, 19.319], [2.108, 4.414, 21.897], [3.222, 9.665, 21.61], [2.826, 0.842, 17.741], [5.944, 6.163, 21.413], [4.47, 1.228, 18.959], [3.712, 8.089, 15.972], [1.889, 6.232, 17.761], [8.802, 0.916, 23.425], [4.695, 9.664, 22.999], [7.358, 0.914, 21.899], [4.448, 9.712, 17.621], [0.419, 9.692, 19.278], [8.418, 7.89, 18.086], [8.344, 2.086, 14.376], [3.219, 2.665, 21.612], [3.222, 6.163, 21.611], [5.727, 6.19, 19.316], [5.992, 0.916, 23.372], [2.108, 0.913, 21.896], [3.21, 7.932, 18.089], [2.617, 7.888, 13.879], [8.47, 9.664, 21.617], [2.11, 7.914, 21.896], [0.404, 4.877, 10.003], [8.801, 7.911, 23.424], [0.742, 7.915, 23.369], [7.357, 4.414, 21.896], [1.881, 4.55, 19.805], [3.974, 9.64, 13.116], [0.446, 2.55, 19.258], [9.327, 8.672, 12.734], [3.298, 7.327, 14.917], [8.307, 4.33, 17.776], [6.951, 9.22, 17.638], [2.022, 2.762, 17.958], [0.805, 0.884, 16.417], [9.331, 9.793, 14.546], [6.199, 2.432, 15.12], [4.617, 4.267, 19.356], [3.735, 6.018, 14.722], [6.52, 3.033, 17.351], [4.914, 7.636, 12.848], [8.963, 6.883, 14.4], [8.535, 4.646, 15.659], [2.7, 0.566, 13.676], [5.705, 4.796, 15.109], [9.414, 0.655, 16.181], [4.635, 8.017, 19.547], [3.277, 6.637, 11.932], [4.527, 2.521, 13.963], [4.379, 5.01, 15.423], [6.666, 6.28, 13.647], [4.388, 6.229, 17.848], [9.488, 2.621, 17.502], [4.46, 2.618, 10.922], [7.533, 7.518, 12.344]]}, "run_times": ["melt and quench of 2 cells with the learned potential PET-MAD, 64 runs (170 atoms): 2,174 to 5,826 s each on 4 vCPUs (AMD EPYC, Intel Xeon).", "r²SCAN relaxation, 128 runs (170 atoms): 224 to 2,794 s each on 16 vCPUs (AMD EPYC, Intel Xeon).", "HSE06 single point, 4 runs (170 atoms): 547 to 1,471 s each on 16 vCPUs (AMD EPYC, Intel Xeon)."]}